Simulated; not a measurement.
{"formula": "Tl3USe4", "space_group": "P2/c", "property": "electric field gradients and quadrupole couplings", "method": {"name": "r²SCAN+rVV10", "program": "dft", "known_error": "In our tests on 74 crystals, none a known magnet or with a U, 83 quadrupole couplings lay typically 10% from the measured ones, but small ones can be far off, and in four salts with nearly degenerate d orbitals Fe's Mössbauer splittings were mostly 1.6 to 3 times too large."}, "notes": ["The gradients are for atoms at rest. Vzz is the tensor's principal value of largest size. A site's number counts its element's sites in the structure's order.", "Spin–orbit coupling is left out, which can move the gradients at and beside Tl and U. In our tests it moved some heavy elements' by next to nothing, and Bi's in Bi₂Se₃ by over half.", "We haven't compared a gradient at Tl1, Tl2 and Tl3 with measurement, so the known error doesn't cover it.", "The gradients are those of the magnetic state, whose order, uneven filling of the orbitals or slight distortion can give a site a gradient or an asymmetry that the structure's symmetry forbids. Where it makes a site's atoms differ, the largest is given.", "The remaining notes are on the crystal's structure and ground state.", "A partly filled 5f shell has several states in r²SCAN, and a calculation can end in one that is up to 0.1 eV per atom above the lowest, with another gap and another ranking of the magnetic orders.", "The ground state's moments on uranium are the spins alone, without the orbital moments that spin–orbit coupling brings. The real moments on uranium, and their order, may be quite different, or they may vanish.", "r²SCAN puts the filled 5f levels of uranium too high and the empty ones too low, so the real gap may be much wider than r²SCAN's.", "With spin–orbit coupling a gap in r²SCAN+rVV10 is usually too narrow, so it needn't be nearer the real one than the gap without.", "r²SCAN+rVV10 can choose the wrong magnetic order, or give one to a crystal that really has none."], "caution": "The crystal's structure or ground state is in some doubt; see the notes after the results.", "structure": {"cell": {"a": 7.898, "b": 8.936, "c": 7.372, "beta": 109.03}, "sites": [["Tl", "2e", 0, 0.1006, 0.25], ["Tl", "2e", 0, 0.6189, 0.25], ["Tl", "2f", 0.5, 0.8915, 0.25], ["U", "2f", 0.5, 0.3832, 0.25], ["Se", "4g", 0.2781, 0.172, 0.0404], ["Se", "4g", 0.2989, 0.3937, 0.503]], "relaxed_in": "r²SCAN+rVV10", "starting_structure": "a calculated one from the Alexandria database"}, "values": {"sites": {"Tl1": {"Vzz_1e21_V_per_m2": -23.2, "asymmetry": 0.1}, "Tl2": {"Vzz_1e21_V_per_m2": 17.9, "asymmetry": 0.44}, "Tl3": {"Vzz_1e21_V_per_m2": -4.41, "asymmetry": 0.24}, "U": {"Vzz_1e21_V_per_m2": null}, "Se1": {"Vzz_1e21_V_per_m2": -3.33, "asymmetry": 0.56, "Vzz_axis": "towards a neighbouring U"}, "Se2": {"Vzz_1e21_V_per_m2": -1.99, "asymmetry": 0.19, "Vzz_axis": "at 41° to its shortest bond (to U)"}}}, "ground_state": {"method": "r²SCAN+rVV10", "program": "dft", "energy_above_hull_meV_per_atom": 10, "magnetic_order": "antiferromagnetic"}, "notes_on_the_results": {"notes": ["In 10²¹ V/m², Vzz comes out as +9.97 (asymmetry 0.20) at U. That isn't given as a value, since the f shell may be partly filled, and this calculation can't be relied on for which of its orbitals are filled.", "By Löwdin's projections, Se1's p orbital along the axis of Vzz holds 1.46 electrons, and the two across it 1.47 each on average; Se2's p orbital along the axis of Vzz holds 1.46 electrons, and the two across it 1.47 each on average. These counts move charge from anions to cations, so they compare only between sites with like neighbours, and to about 0.03 electron. In our tests an imbalance of under 0.2 electron followed the gradient poorly.", "The remaining notes are on the crystal's structure and ground state.", "The ground state's band edges weren't searched for again with spin–orbit coupling, so its gap with that may be too wide."]}, "run_times": {"this_property": ["r²SCAN+rVV10 single point with electric field gradients (32 atoms, 60 k-points, spin-polarised): 2.0 min on 16 vCPUs (AMD EPYC).", "r²SCAN+rVV10 single point (32 atoms, 60 k-points, spin-polarised): 4.5 min on 16 vCPUs (Intel Xeon).", "Together these used 1.7 vCPU-hours."]}}